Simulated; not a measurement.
{"formula": "Pr3Pt4", "space_group": "R-3", "property": "plasma frequency and Fermi velocity", "method": {"name": "r²SCAN", "program": "Our DFT code and BoltzTraP2 26.3.1", "known_error": "In our tests on 28 metals, its plasma frequencies missed the measured ones by 13% in the median and were mostly too high, most of all in the magnets Fe and FeSn, at 1.7 and 2.6 times the measured."}, "notes": ["BoltzTraP2 interpolated the bands from 909 irreducible k-points. The sums over the Fermi surface are at 300 K, without spin–orbit coupling. The plasma frequency is Drude's, unscreened. All electrons are taken to have one mean free path λ, which isn't calculated. Correlations that make electrons heavier are left out.", "The remaining notes are on the crystal's structure and ground state.", "Pr is calculated as trivalent, with its 4f electrons held in the core, so their moment and levels are left out. Its PAW file is pslibrary's, regenerated with an added f projector that was set by agreement with VASP.", "The ground state's values with spin–orbit coupling are our DFT code's without it, plus the changes that VASP finds in r²SCAN, since our DFT code can't add it with our PAW files that hold 4f electrons in the core."], "structure": {"cell": {"a": 13.781, "c": 5.826}, "sites": [["Pr", "18f", 0.0435, 0.2089, 0.24], ["Pt", "3a", 0, 0, 0], ["Pt", "3b", 0, 0, 0.5], ["Pt", "18f", 0.0542, 0.4451, 0.3882]], "relaxed_in": "r²SCAN", "starting_structure": "a calculated one from the Materials Project"}, "values": {"plasma_frequency_eV": 2.64, "rms_fermi_velocity_1e5_m_per_s": 3.67, "resistivity_times_mean_free_path_1e-16_ohm_m2": 28.7, "lowest_plasma_frequency_eV": 2.27, "highest_plasma_frequency_eV": 3.25, "resistivity_times_mean_free_path_along_best_axis_1e-16_ohm_m2": 20.5, "resistivity_times_mean_free_path_along_worst_axis_1e-16_ohm_m2": 35.7}, "ground_state": {"method": "r²SCAN", "program": "our DFT code", "energy_above_hull_meV_per_atom": 17, "magnetic_order_without_4f_moments": "none"}, "notes_on_the_results": {"notes": ["The plasma frequency is 2.27 eV in the ab plane and 3.25 along c, with a root mean square of 2.64. On their own k-mesh, these sums have 0.45 states per eV and atom at the Fermi level.", "The resistivity times λ is 35.7 × 10⁻¹⁶ Ω m² in the ab plane and 20.5 along c, with a harmonic mean of 28.7."]}, "run_times": {"this_property": ["Our DFT code, r²SCAN single point with band energies, 8 runs (14 atoms, 175 k-points): from 13 s (bands at 58 k-points) to 39 s (bands at 454 k-points) on 16 vCPUs (AMD EPYC), summing to 3.9 min.", "BoltzTraP2, band interpolation and Boltzmann transport, 4 runs (14 atoms, 6 bands): from 3 s (58 irreducible k-points) to 6 s (909 irreducible k-points) on 4 vCPUs (AMD EPYC), summing to 16 s.", "Together these used 63 vCPU-minutes."]}}